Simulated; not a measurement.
{"material": "amorphous Sn₄₅Al₃₅Zn₂₀ oxide", "family": "amorphous oxide semiconductors", "design": {"base": "Sn", "second": "Al", "second_percent": 35, "third": "Zn", "third_percent": 20, "fourth": null, "fourth_percent": 0}, "nominal_atomic_percent": {"Al": 13.33, "O": 61.9, "Sn": 17.14, "Zn": 7.62}, "method": "One cell of this glass, which learned potentials quenched from the melt and DFT then relaxed. One cell's values scatter about the glass's. Springs kept the hot anions from pairing. So fast a quench leaves more disorder than a real glass has, and the composition may really crystallise or unmix. VASP then calculated the cells in r²SCAN+rVV10 at one k-point, without spin. A cell counts as relaxed if no force is over 0.15 eV/Å. A learned potential proposes how the ions follow a strain or a field, and directions in which it slides are pinned. That can leave one cell's modulus a fifth too high. The moduli are Voigt's averages, an upper bound. Neighbours are counted within 1.32 times the cation's usual distance to its three nearest anions, and their means are over the cations. The mean bond length averages each kind of bond's median. The formation energy is from the elements' crystals and molecules, whose runs had their own cutoff and k-meshes, with no correction. The electrons' responses are plain r²SCAN's. The spectrum is of independent electrons on a finer mesh, with the empty bands raised by HSE06's shift. Tauc's line is fitted where α is 30,000 to 200,000 per cm, and no gap is given where it ends well below the cells' lowest transitions. The index is at 633 nm, from ε∞ in a finite field, with that spectrum's dispersion.", "check_against_measurements": {"summary": "Against measurements on dense films and bulk glasses of oxides and oxynitrides, this method's mean error, and its root-mean-square error in a change, were: density 1% low and 5% (45 cases); Young's modulus 18% low and 21% (29 cases); index 1% high and 3% (34 cases); dielectric constant κ 3% low and 37% (76 cases); Tauc gap 13% low and 23% (31 cases, and 1 with no value). Over amorphous materials of all sorts, they were 1% high and 2% for 50 bond lengths, and 1% high and 13% for 53 coordination numbers. No formation energy or thermal conductivity was compared.", "properties": {"density": {"bar": "met", "least_change_taken_as_resolved": "12%"}, "Young's modulus": {"bar": "missed, with an error in a change of 21% (23% among films), against a bar of 11% and 64% for predicting no change", "least_change_taken_as_resolved": "26%"}, "refractive index": {"bar": "missed, with an error in a change of 4.1% among films, against a bar of 3.5% and 19% for predicting no change", "least_change_taken_as_resolved": "7%"}, "dielectric constant κ": {"bar": "missed, with an error in a change of 37% (45% among films), against a bar of 15% and 90% for predicting no change", "least_change_taken_as_resolved": "57%"}, "mean bond length": {"bar": "missed, with an error in a change of 2.7% among films, against a bar of 2% and 22% for predicting no change", "least_change_taken_as_resolved": "4%"}, "mean coordination number": {"bar": "missed, with an error in a change of 13% (15% among films), against a bar of 10% and 69% for predicting no change", "least_change_taken_as_resolved": "17%"}}}, "atoms_in_the_cell": {"Al": 14, "O": 62, "Sn": 17, "Zn": 7}, "density_g_per_cm3": 5.536, "youngs_modulus_gpa": 137.912, "mean_coordination": 5.289, "mean_bond_length_angstrom": 1.982, "formation_energy_ev_per_atom": -2.252, "static_dielectric_constant": 13.045, "refractive_index": 1.944, "bulk_modulus_gpa": 98.395, "shear_modulus_gpa": 54.451, "electronic_dielectric_constant": 3.646, "hse06_gap_between_levels_at_gamma_ev": 2.878, "failures": [], "structure_from_the_learned_potential": {"cubic_cell_side_angstrom": 10.524, "positions_angstrom": {"Al": [[9.023, 5.534, 10.133], [9.773, 8.063, 1.099], [2.598, 0.804, 2.983], [5.138, 1.211, 8.608], [7.197, 3.948, 8.484], [1.698, 5.53, 0.007], [8.54, 1.585, 7.699], [7.354, 0.014, 9.874], [6.34, 2.071, 6.214], [6.7, 9.593, 6.95], [0.98, 6.569, 7.613], [5.288, 10.17, 1.19], [1.5, 3.983, 5.932], [10.348, 5.98, 4.874]], "O": [[6.71, 8.513, 5.462], [0.37, 5.306, 6.493], [6.056, 3.185, 4.877], [8.973, 3.099, 8.618], [4.345, 3.259, 1.194], [5.804, 0.754, 10.245], [1.835, 2.326, 2.333], [8.809, 7.233, 10.432], [3.533, 1.614, 9.238], [2.388, 7.233, 6.636], [10.341, 9.523, 10.232], [4.089, 8.988, 0.494], [6.344, 0.396, 5.656], [10.187, 0.842, 7.528], [8.795, 4.573, 1.08], [5.152, 6.43, 6.147], [4.913, 7.196, 9.046], [0.99, 7.341, 0.823], [3.971, 9.203, 5.22], [2.203, 6.205, 8.882], [1.574, 10.398, 4.111], [1.125, 4.921, 1.735], [4.091, 4.439, 3.529], [3.34, 7.367, 3.57], [9.536, 2.157, 2.262], [8.273, 2.088, 6.024], [2.185, 3.812, 9.989], [8.475, 1.135, 0.129], [9.04, 7.127, 2.502], [1.626, 10.456, 1.542], [3.937, 0.809, 1.715], [4.779, 4.542, 8.702], [10.305, 7.749, 7.912], [9.053, 10.226, 4.742], [5.845, 9.447, 2.821], [1.385, 4.888, 4.27], [9.534, 9.518, 2.105], [5.237, 10.064, 7.893], [4.6, 1.912, 6.917], [8.917, 6.905, 5.337], [1.193, 9.765, 6.423], [0.621, 7.495, 4.276], [6.418, 6.375, 3.912], [0.085, 5.146, 9.571], [6.696, 2.248, 8.004], [6.835, 9.105, 0.194], [7.643, 5.571, 9.049], [0.76, 1.7, 10.298], [6.622, 1.392, 2.419], [6.707, 3.965, 2.466], [7.224, 8.006, 7.817], [3.198, 4.525, 6.425], [2.232, 9.312, 9.035], [7.296, 4.694, 6.728], [3.363, 5.871, 0.846], [9.309, 4.671, 3.925], [1.447, 2.934, 7.388], [7.842, 10.493, 8.165], [3.782, 1.57, 4.114], [6.642, 3.528, 10.231], [0.6, 2.59, 4.916], [6.287, 6.261, 0.877]], "Sn": [[10.214, 0.55, 1.092], [6.864, 7.385, 9.717], [5.048, 4.812, 0.176], [0.42, 3.206, 9.016], [5.257, 8.046, 4.117], [2.128, 8.899, 0.447], [0.311, 3.524, 3.01], [2.79, 2.124, 0.471], [0.112, 0.682, 5.429], [7.647, 5.752, 2.439], [3.854, 6.125, 7.677], [5.101, 2.688, 3.06], [2.72, 5.624, 2.797], [7.227, 6.681, 6.276], [2.11, 8.521, 5.067], [0.361, 9.562, 8.268], [7.734, 2.718, 1.221]], "Zn": [[4.262, 0.494, 5.658], [8.135, 3.786, 5.18], [4.167, 8.99, 8.988], [9.368, 8.467, 3.977], [4.857, 4.707, 5.266], [7.246, 0.086, 3.888], [3.372, 3.121, 7.923]]}}, "structure_relaxed_by_dft": {"cubic_cell_side_angstrom": 10.487, "positions_angstrom": {"Al": [[8.956, 5.38, 9.954], [9.684, 8.047, 1.028], [2.561, 0.756, 2.972], [5.175, 1.193, 8.562], [6.741, 4.055, 8.42], [1.646, 5.518, 10.484], [8.508, 1.678, 7.762], [7.438, 10.457, 9.841], [6.365, 2.074, 6.168], [6.703, 9.587, 6.903], [0.926, 6.506, 7.662], [5.377, 10.21, 1.24], [1.518, 3.979, 5.901], [10.328, 5.962, 4.86]], "O": [[6.721, 8.509, 5.41], [0.372, 5.272, 6.48], [6.072, 3.144, 4.802], [8.994, 3.136, 8.703], [4.257, 3.282, 1.221], [5.855, 0.707, 10.175], [1.762, 2.235, 2.291], [8.771, 7.074, 10.382], [3.59, 1.64, 9.189], [2.325, 7.225, 6.637], [10.032, 9.493, 10.183], [4.259, 8.91, 0.537], [6.358, 0.412, 5.614], [10.157, 0.893, 7.602], [8.764, 4.493, 0.996], [5.095, 6.517, 6.062], [4.888, 7.18, 9.005], [0.956, 7.298, 0.78], [3.954, 9.158, 5.2], [2.235, 6.177, 8.859], [1.552, 10.391, 4.174], [1.12, 4.869, 1.717], [4.079, 4.445, 3.529], [3.306, 7.4, 3.462], [9.47, 2.123, 2.267], [8.294, 2.14, 6.052], [2.179, 3.791, 9.958], [8.492, 1.168, 0.093], [9.022, 7.092, 2.475], [1.597, 10.241, 1.624], [3.884, 0.767, 1.664], [4.859, 4.56, 8.623], [10.272, 7.752, 7.906], [9.054, 10.199, 4.779], [5.852, 9.406, 2.846], [1.37, 4.88, 4.252], [9.434, 9.479, 2.123], [5.198, 10.028, 7.811], [4.63, 1.921, 6.859], [8.898, 6.864, 5.339], [1.254, 9.805, 6.519], [0.634, 7.481, 4.268], [6.407, 6.322, 3.89], [0.113, 5.149, 9.431], [6.675, 2.291, 7.978], [6.941, 9.056, 0.249], [7.528, 5.552, 8.936], [0.834, 1.589, 10.246], [6.527, 1.322, 2.299], [6.688, 3.926, 2.427], [7.195, 8.013, 7.789], [3.222, 4.538, 6.388], [2.216, 9.279, 9.218], [7.061, 4.691, 6.641], [3.31, 5.918, 0.841], [9.271, 4.665, 3.889], [1.489, 2.887, 7.325], [7.799, 0.023, 8.108], [3.77, 1.54, 4.068], [6.507, 3.534, 10.2], [0.607, 2.602, 4.9], [6.246, 6.25, 0.89]], "Sn": [[10.199, 0.516, 1.117], [6.849, 7.366, 9.693], [4.97, 4.841, 0.211], [0.465, 3.132, 8.967], [5.232, 7.989, 4.108], [2.33, 8.695, 0.645], [0.292, 3.482, 2.99], [2.792, 2.084, 0.449], [0.107, 0.729, 5.517], [7.648, 5.709, 2.401], [3.825, 6.161, 7.599], [5.076, 2.68, 3.038], [2.688, 5.612, 2.806], [7.194, 6.693, 6.251], [2.071, 8.543, 5.109], [0.39, 9.543, 8.349], [7.684, 2.693, 1.151]], "Zn": [[4.259, 0.482, 5.637], [8.107, 3.814, 5.164], [4.147, 8.999, 8.968], [9.359, 8.453, 3.946], [4.937, 4.721, 5.233], [7.26, 0.033, 3.861], [3.398, 3.096, 7.837]]}}, "run_times": ["melt and quench on the learned potential PET-MAD-S 1.6 (with VASP's single points, to correct its pressure), 6 runs (95 to 102 atoms): 2,345 to 5,993 s each on 16 vCPUs (AMD EPYC, Intel Xeon).", "r²SCAN+rVV10 relaxation in VASP, 6 runs (95 to 102 atoms): 569 to 2,147 s each on 16 vCPUs (AMD EPYC).", "r²SCAN response to a field in VASP, 4 runs (95 to 102 atoms): 1,137 to 2,718 s each on 16 vCPUs (AMD EPYC, Intel Xeon).", "r²SCAN+rVV10 force constants in VASP, 4 runs (95 to 102 atoms): 1,205 to 1,869 s each on 16 vCPUs (AMD EPYC).", "r²SCAN+rVV10 elastic constants in VASP, 6 runs (95 to 102 atoms): 1,687 to 3,046 s each on 16 vCPUs (AMD EPYC).", "HSE06 levels in VASP, 4 runs (95 to 102 atoms): 169 to 297 s each on 16 vCPUs (AMD EPYC, Intel Xeon).", "r²SCAN optical spectrum in VASP, 4 runs (95 to 102 atoms): 1,223 to 1,544 s each on 16 vCPUs (AMD EPYC, Intel Xeon)."]}